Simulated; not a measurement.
{"formula": "NiGeF4", "space_group": "Pmn2_1", "property": "magnetic ground state among collinear orders", "method": {"name": "r²SCAN+U (U = 2.4 eV on Ni)", "program": "dft", "known_error": "On oxides and halides with a U in our tests, it told rightly whether a magnet has a net moment or is an antiferromagnet in 158 of 184, missed measured ordered moments by 0.3 μB on average, and gave an order to 10 of 11 that really have none. Its competing phases and elements may have used one too. Put on one zero, their energies agreed within 0.13 meV per atom in nine of ten, but about one magnetic run in fifty ended in another state."}, "notes": ["The moments are spins alone, and a site's is that within a sphere whose radius is about 0.4 of its atom's shortest bond.", "A label such as F1 counts that element's sites, in the structure's order.", "In our tests on five chlorides and bromides, the gap in r²SCAN with a U was up to 1.5 eV too narrow. We have tested no fluoride, whose gap may be several eV too narrow."], "caution": "Some of these results are doubtful; see the notes after them.", "values": {"magnetic_order": "antiferromagnetic", "kind_of_order_is_decided_in_this_method": true, "net_moment_μB_per_formula_unit": 0.0, "site_moments_μB": {"Ni": [1.71, -1.71], "F1": [0.04, -0.04]}, "list_of_orders": [{"order": "the ground state's order (spins opposed in all of the Ni–Ni pairs at 3.71 Å, none at 4.86 Å and all at 6.78 Å)", "energy_meV_per_magnetic_atom": -5.8}, {"order": "spins opposed in all of the Ni–Ni pairs at 3.71 Å, none at 4.86 Å and none at 6.78 Å", "energy_meV_per_magnetic_atom": -5.4}, {"order": "spins opposed in half of the Ni–Ni pairs at 3.71 Å, none at 4.86 Å and all at 6.78 Å", "energy_meV_per_magnetic_atom": -3.6}, {"order": "spins opposed in half of the Ni–Ni pairs at 3.71 Å, all at 4.86 Å and none at 6.78 Å", "energy_meV_per_magnetic_atom": -3.6}, {"order": "parallel spins", "energy_meV_per_magnetic_atom": 0}]}, "structure": {"cell": {"a": 5.53, "b": 6.774, "c": 4.862}, "sites": [["Ni", "2a", 0, 0.035, 0], ["Ge", "2a", 0, 0.6687, 0.4266], ["F", "2a", 0, 0.293, 0.1436], ["F", "2a", 0, 0.7925, 0.7646], ["F", "4b", 0.2201, 0.874, 0.2638]], "relaxed_in": "r²SCAN+U (U = 2.4 eV on Ni)", "starting_structure": "a calculated one from the Alexandria database"}, "ground_state": {"method": "r²SCAN+U", "program": "dft", "energy_above_hull_meV_per_atom": 173}, "notes_on_the_results": {"notes": ["By their coarse meshes of k-points, the list's energies can be several meV off.", "The crystal's relaxation moved far from the starting structure.", "Spins are opposed in all of the Ni–Ni pairs at 3.71 Å and in none at 4.86 Å. The spins form alternating (210) layers, 2.6 Å apart.", "This is the lowest state found from 16 collinear starts. The list's distances and energies, per Ni, are from rougher runs with fewer k-points, on the structure relaxed from parallel spins. With the two compared states relaxed and with the full k-points, this state lies 5.9 meV per Ni below parallel spins. The list leaves out further states, from −3.2 up."]}}